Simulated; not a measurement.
{"formula": "NiCu2", "space_group": "P-3m1", "property": "magnetic moments under pressure", "method": {"name": "r²SCAN, from cells of slightly less and more volume with the shape and atoms relaxed, at 0 K", "program": "dft", "known_error": "In our tests of r²SCAN on three strongly magnetic metals, the net moment's fall with pressure was within 12% of the measured one in two of them, but three times too small in YFe₂, and in 29 crystals whose d ln m/d ln V was 1 or more, another meta-GGA found no magnetic order in half, and typically differed by a factor of two in the rest."}, "caution": "The crystal's structure or ground state is in some doubt; see the notes after the results.", "structure": {"cell": {"a": 2.495, "c": 6.144}, "sites": [["Ni", "1a", 0, 0, 0], ["Cu", "2d", "1/3", "2/3", 0.3309]], "relaxed_in": "r²SCAN", "starting_structure": "a calculated one from the Alexandria database"}, "values": {"log_moment_slope_with_log_volume": 3.97, "hydrostatic_bulk_modulus_GPa": 182}, "ground_state": {"method": "r²SCAN", "program": "dft", "energy_above_hull_meV_per_atom": 21, "magnetic_order": "antiferromagnetic", "kind_of_order_is_decided_in_this_method": false}, "notes_on_the_results": {"notes": ["With 2% less and more volume (steps of 0.02 in ln V), and the shape and atoms relaxed, in the same magnetic order, the pressure changes by +3.83 and −3.45 GPa, which is a bulk modulus of 182 GPa. Each 1% of volume changes a by 0.33% and c by 0.33%.", "The integral of the spin density's size, which is 0.15 μB per atom, changes by −7.36% when squeezed and by +8.53% when stretched, so d ln m/d ln V is 3.97.", "The remaining notes are on the crystal's structure and ground state.", "The magnetic order is undecided, since the lowest states are too close to rank with confidence. DFT often gives a metal weak moments that the real one lacks, so this one's may not be real."]}, "run_times": {"this_property": ["r²SCAN relaxation in a fixed cell, 5 runs (6 atoms, 1,600 k-points, spin-polarised): from 11 s (3 steps) to 20 s (1 step) on 16 vCPUs, summing to 80 s."]}}